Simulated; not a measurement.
{"formula": "Ca2Ir2In", "space_group": "Immm", "property": "surface energy and work function", "of": {"face": "(0 1 1)", "terminations": ["In, with CaIr at 1.42 Å beneath it as cut", "CaIr, with CaIr at 2.03 Å beneath it as cut"]}, "method": {"name": "r²SCAN on a slab", "program": "dft", "known_error": "In our r²SCAN tests, work functions were 0.2 eV too low on average and up to 0.7 (37 faces of 16 crystals), and five elements' mean surface energies within 21% of measurement; compounds' are untested."}, "notes": ["The surface stress is rough: in our test on one face of a metal, it went from 0.8 to 1.9 N/m with the mesh and the thickness.", "The cut breaks 17.7 Ca–In (3.37 to 3.43 Å), 8.9 Ca–Ca (3.71 Å), 8.9 Ca–Ir (3.09 Å) and 8.9 Ir–In (2.72 Å) bonds per nm², for the two new faces together.", "The slab's two sides differ, so its energy and stress are their means, and any pair of numbers is in the order of the terminations.", "The slab is bare and stoichiometric. A learned potential (PET-OMat) chose its cut and starting positions, from which r²SCAN relaxed it, with its middle held. A reconstruction may have been missed, and no other thickness was tried.", "The values leave out spin–orbit coupling."], "structure": {"cell": {"a": 4.286, "b": 5.849, "c": 8.771}, "sites": [["Ca", "4i", 0, 0, 0.296], ["Ir", "4g", 0, 0.2867, 0], ["In", "2b", 0, 0.5, 0.5]], "relaxed_in": "r²SCAN", "starting_structure": "a calculated one from the Alexandria database", "slab": {"atoms": 15, "thickness_A": 14.6, "surface_cell": {"a": 4.29, "b": 5.69, "gamma": 67.9}}}, "values": {"mean_surface_energy_J_per_m2": 1.24, "work_function_eV": [3.86, 3.05], "mean_tensile_surface_stress_averaged_over_directions_N_per_m": 0.4, "outer_atoms_move_out_from_slab_middle_A": [{"In": -0.03}, {"Ca": 0.06, "Ir": -0.18}]}, "ground_state": {"method": "r²SCAN", "program": "dft", "energy_above_hull_meV_per_atom": 12, "magnetic_order": "none"}, "notes_on_the_results": {"notes": ["Another cut of this face gives 1.22 J/m².", "The remaining notes are on the crystal's structure and ground state.", "Spin–orbit coupling takes the ground state's density of states at the Fermi level from 0.36 to 0.49 per eV per atom."]}, "run_times": {"this_property": ["The learned potential PET-OMat, first guess at the structure, which DFT may not use (5 atoms): 11 s on 4 vCPUs (AMD EPYC).", "The learned potential PET-OMat, screening and relaxations of candidate slabs, 3 runs (at most 112 atoms): from 32 s (1 face) to 1.8 min (12 faces) on 16 vCPUs, summing to 2.9 min.", "r²SCAN relaxation in a fixed cell, 5 runs (cell with vacuum): from 17 s (20 atoms, 63 k-points, 4 steps) to 2.2 min (40 atoms, 28 k-points, 6 steps) on 16 vCPUs, summing to 4.3 min.", "r²SCAN single point, 8 runs: from 19 s (20 atoms, 130 k-points, cell with vacuum) to 1.7 min (40 atoms, 60 k-points, cell with vacuum) on 16 vCPUs, summing to 6.0 min.", "r²SCAN single point, 2 runs (5 atoms): 39 s (1,700 k-points) and 84 s (1,950 k-points) on 4 vCPUs (Intel Xeon).", "Together these used 3.7 vCPU-hours.", "These runs were for 5 cuts of its faces together."]}}